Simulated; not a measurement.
{"formula": "La3Y2NpN6", "space_group": "C2/m", "property": "electric field gradients and quadrupole couplings", "method": {"name": "r²SCAN", "program": "dft", "known_error": "In our tests on 74 crystals, none a known magnet or with a U, 83 quadrupole couplings lay typically 10% from the measured ones, but small ones can be far off, and in four salts with nearly degenerate d orbitals Fe's Mössbauer splittings were mostly 1.6 to 3 times too large."}, "notes": ["The gradients are for atoms at rest. Vzz is the tensor's principal value of largest size. A coupling is the size of eQVzz/h, for the isotope's tabulated quadrupole moment Q (Stone, IAEA, INDC(NDS)-0833, 2021). A site's number counts its element's sites in the structure's order.", "Spin–orbit coupling is left out, which can move the gradients at and beside Np. In our tests it moved some heavy elements' by next to nothing, and Bi's in Bi₂Se₃ by over half.", "The gradients are those of the magnetic state, whose order, uneven filling of the orbitals or slight distortion can give a site a gradient or an asymmetry that the structure's symmetry forbids. Where it makes a site's atoms differ, the largest is given. An NQR line leaves out the hyperfine field of that order, which would split it.", "The remaining notes are on the crystal's structure and ground state.", "A partly filled 5f shell has several states in r²SCAN, and a calculation can end in one that is up to 0.1 eV per atom above the lowest, with another gap and another ranking of the magnetic orders. In our tests, r²SCAN's volumes for metals with moments on uranium, plutonium or americium ran from 6% too small to 15% too large.", "The ground state's moments on neptunium are the spins alone, without the orbital moments that spin–orbit coupling brings. The real moments on neptunium, and their order, may be quite different, and in many such metals they vanish.", "DFT can miss strong correlation in the 5f bands of neptunium, so the real states at the Fermi level may be quite different.", "r²SCAN can give a metal moments that are too large, or that the real one lacks, and can choose the wrong order."], "caution": "Some of these results are doubtful; see the notes after them.", "values": {"sites": {"La1": {"Vzz_1e21_V_per_m2": -10.6, "asymmetry": 0.07, "isotope": "139La", "quadrupole_coupling_size_MHz": 52.8, "highest_NQR_line_MHz": 11.3}, "La2": {"Vzz_1e21_V_per_m2": -9.64, "asymmetry": 0.0, "isotope": "139La", "quadrupole_coupling_size_MHz": 48.0, "highest_NQR_line_MHz": 10.3}, "Y": {"Vzz_1e21_V_per_m2": 2.79, "asymmetry": 0.04}, "Np": {"Vzz_1e21_V_per_m2": null}, "N1": {"Vzz_1e21_V_per_m2": -0.53, "asymmetry": 0.05, "Vzz_axis": "along its bonds to La and Np", "isotope": "14N", "quadrupole_coupling_size_MHz": 0.261, "highest_NQR_line_MHz": 0.199}, "N2": {"Vzz_1e21_V_per_m2": -0.55, "asymmetry": 0.08, "Vzz_axis": "along its bonds to La and Np", "isotope": "14N", "quadrupole_coupling_size_MHz": 0.273, "highest_NQR_line_MHz": 0.21}}}, "structure": {"cell": {"a": 6.204, "b": 10.741, "c": 6.287, "beta": 109.19}, "sites": [["La", "2a", 0, 0, 0], ["La", "4g", 0, 0.3317, 0], ["Y", "4h", 0, 0.1664, 0.5], ["Np", "2d", 0, 0.5, 0.5], ["N", "4i", 0.2513, 0, 0.7284], ["N", "8j", 0.2371, 0.3381, 0.7256]], "relaxed_in": "r²SCAN", "starting_structure": "a calculated one from the Alexandria database"}, "ground_state": {"method": "r²SCAN", "program": "dft", "energy_above_hull_meV_per_atom": 14, "magnetic_order": "antiferromagnetic"}, "notes_on_the_results": {"notes": ["In 10²¹ V/m², Vzz comes out as +16.7 (asymmetry 0.18) at Np. That isn't given as a value, since the f shell may be partly filled, and this calculation can't be relied on for which of its orbitals are filled.", "By Löwdin's projections, N1's p orbital along the axis of Vzz holds 1.38 electrons, and the two across it 1.39 each on average; N2's p orbital along the axis of Vzz holds 1.38 electrons, and the two across it 1.39 each on average. These counts move charge from anions to cations, so they compare only between sites with like neighbours, and to about 0.03 electron. In our tests an imbalance of under 0.2 electron followed the gradient poorly.", "At La1, La2 and Y, a coarser mesh of k-points may change the gradient by up to a quarter, or by 0.04 × 10²¹ V/m² where it is small."]}, "run_times": {"this_property": ["r²SCAN single point with electric field gradients, 2 runs (24 atoms, spin-polarised): 92 s (256 k-points) and 2.5 min (500 k-points) on 16 vCPUs (Intel Xeon).", "r²SCAN single point (24 atoms, 256 k-points, spin-polarised): 74 s on 16 vCPUs (AMD EPYC).", "Together these used 84 vCPU-minutes."]}}